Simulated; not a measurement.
{"formula": "WSe2", "space_group": "P6_3/mmc", "property": "the optical frequencies, with the atoms that move in each", "method": {"name": "lattice dynamics at Γ, starting from the crystal as relaxed in LAK", "program": "VASP 6.6.1", "run_in": "LAK", "as_run": ["VASP calculated the vibrations at Γ from displacements in LAK, for the relaxed crystal."], "in_general": "The harmonic frequencies at the zone centre of the primitive cell are calculated in the ground state's own method and magnetic order, for a metal or an insulator. They leave out the longitudinal shift, anharmonicity and the rest of the zone, so they can't show that a crystal is stable. Against 15 or more crystals' measurements, r²SCAN's and HSE06's highest frequency was typically 2 or 3% off, more if soft. Our DFT code gives the force constants, or VASP the forces on displaced atoms, from which our own scripts take them. The scripts impose the crystal's symmetry and the acoustic sum rule, and find the modes."}, "notes": ["VASP calculated the vibrations at Γ from displacements in LAK, for the relaxed crystal."], "caution": "Some of these results are doubtful; see the notes after them.", "values": {"lowest_optical_vibration_at_Γ_in_cm⁻¹": 14, "highest_vibration_at_Γ_without_the_longitudinal_shift_in_cm⁻¹": 305}, "structure": {"cell": {"a": 3.346, "c": 13.804}, "sites": [["W", "2c", "1/3", "2/3", 0.25], ["Se", "4f", "1/3", "2/3", 0.6292]], "relaxed_in": "LAK", "starting_structure": "a measured one from the Crystallography Open Database"}, "notes_on_the_results": {"notes": ["Optical vibrations at Γ in cm⁻¹, each with the element that has the largest share of its kinetic energy: 14 (×2, 54% W), 30 (54% W), 172 (×2, 100% Se), 172 (×2, 100% Se), 243 (×2, 54% Se), 243 (×2, 54% Se), 247 (100% Se), 250 (100% Se), 303 (54% Se), 305 (54% Se). In a polar crystal these are the transverse frequencies.", "The lowest frequency is too near zero to tell whether the crystal would distort, since for such a vibration a real one under 20 cm⁻¹ can't be told from an imaginary one.", "Each element's frequency in cm⁻¹, if one of its atoms moved in every primitive cell, all in step, with the other atoms held, as a root mean square over sites and directions: W 180 and Se 198. That leaves out the forces between an atom and its own copies, the nearest 3.3 Å away, so an atom that moved alone could be far faster. The root mean square of all the frequencies at Γ, with the three acoustic ones as zero, is 192 cm⁻¹."], "on_the_method": {"caveats": ["The lowest frequency is too near zero to tell whether the crystal would distort, since for such a vibration a real one under 20 cm⁻¹ can't be told from an imaginary one."]}}, "run_times": {"this_calculation": ["VASP, LAK forces in one displaced cell for Γ phonons, 4 runs (6 atoms, 128 k-points): 56 to 71 s each on 16 vCPUs, summing to 4.2 min."]}}